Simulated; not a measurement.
{"formula": "MnIrPdAl", "space_group": "I-4m2", "property": "magnetic ground state among collinear orders", "method": {"name": "r²SCAN", "program": "dft", "known_error": "On metals of V to Ni other than oxides and halides in our tests, it told rightly whether a magnet has a net moment or is an antiferromagnet in 82 of 96, made strong magnets' net moments 14% too large on average, and gave moments to 13 of 22 that have no magnetic order. Its competing phases and elements may have used any of our builds. Put on one zero, their energies agreed within 0.13 meV per atom in nine of ten, but about one magnetic run in fifty ended in another state."}, "notes": ["The moments are spins alone, and a site's is that within a sphere whose radius is about 0.4 of its atom's shortest bond.", "The values with spin–orbit coupling rest on a further run, with no atom moved and the spins started along c. All the others leave it out.", "Plain r²SCAN's moments in the antiferromagnetic metals that we tested were about right where the measured ones are large, but 1 to 2 μB too high where those are about 2 μB or less. Plain r²SCAN also gives moments, small or large, to many metals that have no magnetic order."], "caution": "Some of these results are doubtful; see the notes after them.", "values": {"magnetic_order": "antiferromagnetic", "kind_of_order_is_decided_in_this_method": true, "net_moment_μB_per_formula_unit": 0.0, "site_moments_μB": {"Mn": [3.89, -3.89], "Al": [0.05, -0.05]}, "with_spin_orbit": {"sizes_of_spin_moments_μB": {"Mn": 3.88}}, "without_it_on_the_same_k_points": {"sizes_of_spin_moments_μB": {"Mn": 3.89}}, "list_of_orders": [{"order": "the ground state's order (spins opposed in 2/3 of the Mn–Mn pairs at 4.30 Å and none at 6.09 Å)", "energy_meV_per_magnetic_atom": -47}, {"order": "spins opposed in 2/3 of the Mn–Mn pairs at 4.30 Å and 1/3 at 6.09 Å", "energy_meV_per_magnetic_atom": -20}, {"order": "parallel spins", "energy_meV_per_magnetic_atom": 0}, {"order": "spins opposed in half of the Mn–Mn pairs at 4.30 Å and all at 6.09 Å", "energy_meV_per_magnetic_atom": 4.6}]}, "structure": {"cell": {"a": 4.14, "c": 6.56}, "sites": [["Mn", "2a", 0, 0, 0], ["Ir", "2c", 0, 0.5, 0.25], ["Pd", "2d", 0, 0.5, 0.75], ["Al", "2b", 0, 0, 0.5]], "relaxed_in": "r²SCAN", "starting_structure": "a calculated one from the Alexandria database"}, "ground_state": {"method": "r²SCAN", "program": "dft", "energy_above_hull_meV_per_atom": 44}, "notes_on_the_results": {"notes": ["By their coarse meshes of k-points, the list's energies can be several meV off.", "The crystal's relaxation began in space group F-43m with 4 atoms in the primitive cell, and didn't keep that symmetry.", "Spins are parallel out to 4.14 Å, and opposed in all of the Mn–Mn pairs at 4.40 Å and in none at 5.85 Å. The spins form alternating (001) layers, 3.3 Å apart. In the usual cubic axes of the undistorted crystal, they are (100) layers.", "This is the lowest state found from five collinear starts. The list's distances and energies, per Mn, are from rougher runs with fewer k-points, on the structure to which parallel spins first relaxed. With the two compared states relaxed and with the full k-points, this state lies 98 meV per Mn below parallel spins.", "This order ends lower than in the list, after a relaxation that strains the crystal by up to 7.5%.", "Parallel spins gain 9.3 meV per Mn by a distortion that changes the crystal's symmetry, to which an opposed order led, and the comparison allows for that."]}}